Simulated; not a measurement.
{"formula": "Ca2MnTa2O8", "space_group": "C2/c", "property": "relaxed structure and formation energy", "method": {"name": "r²SCAN+U (U = 1.7 eV on Mn)", "program": "dft", "known_error": "On oxides and halides with a U in our tests, it missed measured formation enthalpies by 0.03 eV per atom and volumes by 1% on average. Its competing phases and elements may have used any of our builds. Put on one zero, their energies agreed within 0.13 meV per atom in nine of ten, but about one magnetic run in fifty ended in another state."}, "notes": ["A learned potential took the relaxation's first steps, and DFT finished it. No distortion of lower symmetry was looked for, except any that an order of spins or orbitals brings, so the crystal may be unstable against one.", "The values with spin–orbit coupling rest on a further run, with no atom moved and the spins started along c. All the others leave it out.", "The hull is built from a list of measured and predicted phases of these elements, in the same method. Most of those were relaxed by a learned potential and then loosely by DFT, which in a few left the potential's cell as it was.", "The energies of the metals with a U, and of O₂, F₂ and Cl₂, each have a shift that is fitted to measured formation enthalpies.", "A label such as O1 counts that element's sites, in the structure's order.", "The formation energy is relative to fcc Ca, Mn's fitted energy, bcc Ta and O₂'s fitted energy.", "Its gap is called direct or indirect in the zone of the magnetic cell, which is twice as large as the crystal's primitive cell and folds its bands.", "In our tests on oxides of divalent Mn or Ni, the gap in r²SCAN with a U was mostly too narrow, by up to 1.8 eV.", "r²SCAN+U can choose the wrong magnetic order, or give one to a crystal that really has none."], "values": {"formation_energy_eV_per_atom": -3.12, "energy_above_hull_meV_per_atom": 78, "band_gap_eV": 3.44, "gap_is_direct": false, "least_direct_gap_eV": 3.47, "density_g_per_cm3": 6.33, "volume_Å3_per_atom": 12.61, "magnetic_order": "antiferromagnetic", "kind_of_order_is_decided_in_this_method": true, "net_moment_μB_per_formula_unit": 0.0, "formation_energy_with_spin_orbit_eV_per_atom": -3.117, "band_gap_with_spin_orbit_eV": 3.41, "dimensions_of_bonding": 3, "is_polar": false, "nearest_neighbours_Å": {"Ta–O": 1.86, "Mn–O": 2.13, "Ca–O": 2.21}, "neighbours": {"Ca": "8 O at 2.21 to 3.02 Å [1 more O at 3.30 Å]", "Mn": "6 O (2 at 2.13, 2 at 2.23 and 2 at 2.35 Å) [MnO₆ octahedron, uneven bonds, angles 75 to 96°]", "Ta": "6 O at 1.86 to 2.27 Å [TaO₆ octahedron, uneven bonds, angles 70 to 105°]", "O1": "1 Ta at 1.86 Å and 2 Mn at 2.13 and 2.35 Å", "O2": "2 Ta at 2.00 and 2.08 Å, 1 Mn at 2.23 Å and 1 Ca at 3.02 Å", "O3": "2 Ta at 2.02 and 2.27 Å and 4 Ca (1 at 2.23 and 3 at 2.55 to 2.88 Å)", "O4": "1 Ta at 1.91 Å and 3 Ca (1 at 2.21, 1 at 2.22 and 1 at 2.33 Å)"}, "shortest_distances_of_other_pairs_Å": {"Ca–Ca": 3.26, "Mn–Mn": 3.27, "Ta–Ta": 3.3, "Ca–Ta": 3.36, "Mn–Ta": 3.69, "Ca–Mn": 3.98}, "lowest_mixture_of_other_formulas": [{"formula": "Ca2Ta2O7", "space_group": "P2_1", "share_of_atoms": 0.846, "formation_energy_eV_per_atom": -3.422, "structure_is_by_analogy": true}, {"formula": "MnO", "space_group": "Fm-3m", "share_of_atoms": 0.154, "formation_energy_eV_per_atom": -1.97, "structure_is_from": "the Materials Project"}], "energy_above_that_mixture_meV_per_atom": 78}, "structure": {"cell": {"a": 18.979, "b": 6.353, "c": 5.442, "beta": 91.67}, "sites": [["Ca", "8f", 0.2093, 0.1742, 0.2446], ["Mn", "4e", 0, 0.1422, 0.25], ["Ta", "8f", 0.1136, 0.3528, 0.7529], ["O", "8f", 0.0586, 0.1519, 0.5898], ["O", "8f", 0.0717, 0.3785, 0.0847], ["O", "8f", 0.1829, 0.438, 0.4954], ["O", "8f", 0.1856, 0.155, 0.8429]], "relaxed_in": "r²SCAN+U (U = 1.7 eV on Mn)", "before_relaxation": {"source": "a calculated one from the Materials Project", "space_group": "C2/c", "cell": {"a": 19.279, "b": 6.422, "c": 5.49, "beta": 91.8}, "sites": [["Ca", "8f", 0.21, 0.1712, 0.2443], ["Mn", "4e", 0, 0.1421, 0.25], ["Ta", "8f", 0.1139, 0.3536, 0.751], ["O", "8f", 0.0587, 0.1521, 0.5911], ["O", "8f", 0.0722, 0.3794, 0.0819], ["O", "8f", 0.1824, 0.4344, 0.4908], ["O", "8f", 0.1859, 0.1566, 0.8435]]}}, "notes_on_the_results": {"notes": ["Through its 8 O, Ca shares faces with 3 Ca and 3 Ta, edges with 3 Ca, and corners with 2 Ca, 1 Mn and 4 Ta. Through its 6 O, Mn shares edges with 2 Mn, and corners with 2 Ca and 8 Ta. Through its 6 O, Ta shares faces with 3 Ca, edges with 2 Ta, and corners with 4 Ca and 4 Mn.", "No other structure of this formula was found to lie lower.", "Occupations of the d shells' natural orbitals, out of 1 for each spin, with U = 1.7 eV on Mn: Mn, majority 1.00 × 3, 0.99, 0.98 and minority 0.09, 0.07, 0.03 × 2, 0.02."]}, "run_times": {"relaxation_and_ground_state": ["The learned potential PET-OMat, first guess at the structure, which DFT may not use (26 atoms): 17 s on 4 vCPUs (AMD EPYC).", "r²SCAN+U single point, 12 runs (spin-polarised): from 9 s (26 atoms, 36 k-points, light settings) to 54 s (52 atoms, 60 k-points) on 16 vCPUs, summing to 4.0 min.", "r²SCAN+U single point, 4 runs (26 atoms, spin-polarised, light settings): from 18 s to 27 s (both of those: 25 k-points) on 4 vCPUs (AMD EPYC), summing to 82 s.", "r²SCAN+U relaxation (26 atoms, 36 k-points, spin-polarised, 6 steps): 18 s on 16 vCPUs (AMD EPYC).", "r²SCAN+U single point with band energies, 4 runs (52 atoms, spin-polarised): from 40 s (12 k-points, bands at 17 k-points) to 2.9 min (60 k-points, bands at 87 k-points) on 16 vCPUs (AMD EPYC), summing to 7.8 min.", "r²SCAN+U+SOC single point with band energies (52 atoms, 12 k-points, bands at 17 k-points): 1.9 min on 16 vCPUs (AMD EPYC).", "Together these used 3.8 vCPU-hours."]}}